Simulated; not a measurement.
{"formula": "Co4Si", "space_group": "I4/m", "property": "orbital make-up of the electronic states", "method": {"name": "r²SCAN, with Löwdin's projections of the states", "program": "our DFT code", "known_error": "In our tests on 61 crystals, our DFT code and VASP agreed within 0.05 eV on a centre and 1 point on a share nine times in ten, but another choice of orbitals often changes a share by 10 to 60% of itself, and typically moves a centre by 0.1 eV, or by 0.3 for an early metal's d and 0.7 for a metal's p."}, "notes": ["Our DFT code projects the states on free atoms' orbitals, made orthogonal by Löwdin's method, and our own script averages over energy, so counts and shares are approximate.", "A shell's centre is the mean energy of the middle 80% of its filled states, over all its element's atoms, and its marks are the means around their 10% and 90% points. Its count includes its share of the bonds, so a formally empty shell has one too.", "Energies are from the Fermi level, and states are counted down to −12 eV, or −17 for Si 3p. A shell may have gaps between its marks, so its centre is a mean and needn't be a level. Weight in a distant band can pull a mark far out, and the centre too.", "Densities of states are of both spins, and are converged to about 5%, except beside narrow peaks and in dips. Those at the Fermi level are averaged over about 0.1 eV, so beside a steep edge they take in its tail.", "The rest of the states lies in shells that aren't named, such as most elements' outer s, or in no orbital, as between the atoms. Most metals' empty p shells aren't projected on, so their neighbours' counts and shares take in part of that weight.", "The remaining notes are on the crystal's structure and ground state.", "r²SCAN puts the magnetic metals Cr, Fe and Co too low in energy beside many of their compounds, so one that has been made can seem unstable, most of all where that element is among its competing phases.", "r²SCAN can give a metal moments that are too large, or that the real one lacks, and can choose the wrong order."], "caution": "The crystal's structure or ground state is in some doubt; see the notes after the results.", "values": {"filled_shells": {"Co 3d": {"electrons_per_atom": 7.8, "centre_eV": -2.87, "lower_mark_eV": -5.1, "upper_mark_eV": -0.9}, "Si 3p": {"electrons_per_atom": 3.3, "centre_eV": -5.13, "lower_mark_eV": -7.4, "upper_mark_eV": -1.7}}, "states_at_the_fermi_level_per_eV_per_atom": 0.68, "mean_states_per_eV_per_atom_in_ranges_from_the_fermi_level": {"−1.5 to 0 eV": 0.95, "−0.3 to 0 eV": 0.72, "0 to 0.3 eV": 0.8, "0 to 1.5 eV": 0.94}, "shares_at_the_fermi_level_percent": {"Co 3d": 82, "Si 3p": 7, "the rest": 10}, "states_at_the_fermi_level_per_eV_per_atom_of_its_element": {"Co 3d": 0.7, "Si 3p": 0.25}}, "structure": {"cell": {"a": 5.488, "c": 3.594}, "sites": [["Co", "8h", 0.1972, 0.3969, 0], ["Si", "2a", 0, 0, 0]], "relaxed_in": "r²SCAN", "starting_structure": "a calculated one from the Alexandria database"}, "ground_state": {"method": "r²SCAN", "program": "our DFT code", "energy_above_hull_meV_per_atom": 84, "magnetic_order": "ferromagnetic"}, "notes_on_the_results": {"notes": ["Within 1.5 eV of the Fermi level the density of states, per eV and atom and averaged over about 0.1 eV, is highest (1.91) at the lower end of that range. Within 1.5 eV of the Fermi level it is lowest (0.65) at the upper end of that range.", "The remaining notes are on the crystal's structure and ground state.", "Another structure of this formula, one from Alexandria in space group P-1, lies 11 meV per atom below the crystal."]}, "run_times": {"this_property": ["Our DFT code, r²SCAN single point with density of states (5 atoms, 12×12×12 k-mesh, 22×22×22 k-mesh for the density of states, spin-polarised): 97 s on 16 vCPUs (AMD EPYC)."]}}